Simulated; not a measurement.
{"material": "amorphous Ti₄₂Ta₄₀Si₁₁Ba₇ oxide", "nominal_atomic_percent": {"Ba": 2.24, "O": 68.05, "Si": 3.51, "Ta": 12.78, "Ti": 13.42}, "how_its_cells_were_made": "The learned potential PET-MAD-S 1.6 cooled 6 melts of about 100 atoms (starting temperature 3900 to 4500 K) at 85 to 98 K/ps, with its pressure corrected to DFT's, to 45% of their starting temperature, and then to 300 K in a few ps. VASP, in r²SCAN+rVV10 without spin, then relaxed each glass's atoms and volume at 0 K. Springs kept the hot anions from pairing. So fast a quench leaves more disorder than a real glass has, and the composition may really crystallise or unmix.", "cell": "Number 3 of 6. One cell's values scatter about the glass's.", "atoms_in_the_cell": {"Ba": 3, "O": 67, "Si": 4, "Ta": 12, "Ti": 13}, "structure": {"method": "A learned potential's quench, last relaxed in r²SCAN+rVV10 by our DFT code.", "cubic_cell_side_angstrom": 10.895, "positions_angstrom": {"Ba": [[7.91, 10.05, 9.88], [4.87, 4.82, 0.11], [2.09, 9.79, 7.92]], "O": [[7.73, 8.39, 2.23], [2.26, 4.64, 10.4], [9.53, 8.22, 0.16], [2.42, 5.67, 5.11], [4.51, 8.9, 4.74], [2.46, 1.03, 4.3], [5.21, 5.42, 7.94], [3.29, 1.42, 7.28], [4.92, 0.71, 5.4], [1.46, 9.19, 1.86], [0.51, 2.06, 3.03], [9.45, 0.78, 3.84], [9.26, 3.93, 4.01], [7.32, 4.85, 9.43], [0.58, 10.14, 4.3], [5.97, 10.82, 0.34], [4.17, 3.28, 8.86], [4.05, 3.1, 3.8], [8.81, 2.83, 8.36], [5.76, 7.6, 9.16], [7.42, 1.29, 5.94], [0.76, 0.69, 6.61], [4.41, 3.61, 6.2], [0.4, 6.34, 8.19], [4.18, 9.75, 2.27], [10.17, 8.64, 7.61], [9.39, 3.07, 1.36], [0.77, 2.96, 8.41], [10.08, 8.96, 2.59], [8.63, 5.61, 0.97], [7.64, 9.94, 7.28], [2.46, 4.73, 7.5], [9.89, 2.16, 5.8], [6.23, 4.85, 2.8], [3.83, 7.6, 7.12], [4.96, 6.1, 4.89], [10.68, 7.03, 4.64], [3.57, 0.78, 9.76], [6.56, 7.63, 6.85], [2.78, 1.46, 1.56], [7.08, 3.63, 0.81], [5.04, 2.22, 0.45], [7.46, 2.46, 3.0], [5.03, 9.78, 7.62], [0.27, 6.77, 2.17], [6.79, 10.21, 4.1], [5.32, 0.93, 2.53], [3.35, 9.51, 10.87], [8.85, 9.0, 4.97], [8.48, 7.28, 8.81], [8.59, 6.35, 6.32], [8.21, 0.26, 1.81], [0.67, 8.94, 9.93], [0.06, 4.79, 6.11], [3.08, 6.71, 0.93], [10.22, 4.13, 10.09], [6.96, 3.8, 5.24], [10.09, 0.41, 8.83], [1.99, 4.25, 2.11], [0.4, 6.27, 10.57], [1.81, 3.07, 5.39], [8.59, 6.12, 3.38], [5.79, 1.31, 8.23], [7.89, 1.66, 10.52], [10.66, 0.34, 0.79], [1.8, 8.35, 5.54], [2.65, 7.63, 3.33]], "Si": [[5.24, 8.19, 7.69], [4.23, 1.67, 8.61], [1.65, 4.59, 5.97], [4.1, 4.35, 7.62]], "Ta": [[0.86, 8.3, 3.77], [6.69, 1.67, 1.25], [0.42, 1.03, 4.78], [8.57, 8.36, 6.66], [8.47, 3.47, 10.14], [8.11, 4.38, 2.45], [0.88, 4.77, 9.18], [5.39, 4.37, 4.46], [3.45, 7.42, 5.18], [9.2, 7.21, 1.88], [10.35, 1.8, 7.75], [4.17, 0.33, 0.72]], "Ti": [[8.34, 9.82, 3.24], [6.22, 0.22, 6.84], [9.65, 5.6, 5.08], [1.55, 5.74, 1.07], [2.36, 2.61, 2.82], [0.07, 9.46, 0.68], [5.06, 10.48, 3.86], [9.84, 1.43, 2.01], [3.48, 1.97, 5.53], [10.39, 7.56, 9.23], [6.94, 6.33, 8.39], [3.13, 8.51, 1.45], [8.25, 2.34, 4.81]]}}, "density": {"method": "The volume that VASP's r²SCAN+rVV10 gave after the learned potential's quench.", "known_error": "It was 4% from the measured density (root mean square) in 45 oxide glasses and dense films.", "g_per_cm3": 5.64}, "thermal_conductivity": {"method": "Calculated by the harmonic theory of Allen and Feldman, in r²SCAN+rVV10 without spin, by our plane-wave PAW DFT code. That relaxed the cell's atoms again at its volume, to 0.003 eV/Å, and found its force constants by perturbation theory, at 500 eV and Γ. They were interpolated to 4×4×4 wavevectors, with the long-ranged forces of the Born charges. A mode's diffusivity sums its couplings to the others by the heat flux, and we gave that sum's delta function a Gaussian's standard deviation of 1.2 meV, which is four spacings of the lower half of the modes. The modes have Bose–Einstein statistics, and the structure is frozen at every temperature. Anharmonicity, the long free paths of sound waves, any electrons' heat and a film's interfaces are left out.", "known_error": "It usually reads low, and it failed its check on films. For about 55 bulk oxide glasses at room temperature, it gave a median 0.8 of the measured value, and 0.65 to 1.1 for eight in ten. About a quarter of those were measured as diffusivities, which we multiplied by our own heat capacities. For 19 oxide and nitride films the median was 0.8 too, but that range was 0.5 to 1.6, and it predicted the changes between one laboratory's films no better than assuming none. In–Zn and In–Ga–Zn oxides read 0.45 to 0.75, and no oxide of Hf or Zr could be checked. Other temperatures are nearly unchecked, and the cold values can be much lower still, as Si₃N₄'s was at 100 K.", "at_300_k_w_per_m_k": 0.767, "along_x_y_and_z_at_300_k_w_per_m_k": [0.766, 0.858, 0.676], "by_temperature_w_per_m_k": {"100 K": 0.354, "150 K": 0.506, "200 K": 0.62, "250 K": 0.704, "300 K": 0.767, "400 K": 0.849, "500 K": 0.896, "600 K": 0.926}}, "dielectric_response": {"method": "Perturbation theory in r²SCAN+rVV10 by our DFT code, on a shifted 2×2×2 mesh, with the ions' part from the harmonic modes at Γ. One soft mode can dominate that part in a cell.", "known_error": "These weren't themselves checked against measurements. In 356 oxide cells both constants were a median 2% above those of a method in VASP, whose static constant erred by about 25% against measured oxides. That one was 1.6 to 1.8 times too high for five of nine films with much La or Zr, and only 0.4 to 0.6 of the four highest measured constants, those of Nb₂O₅, SrTa₂O₆, LaLuO₃ and a bismuth borate.", "electronic_dielectric_constant": 4.38, "static_dielectric_constant": 18.4, "mean_born_charges_e": {"Ba": 3.02, "O": -2.41, "Si": 3.84, "Ta": 5.92, "Ti": 5.09}}, "run_times": ["r²SCAN+rVV10 relaxation, perturbation theory with a field and Allen–Feldman sums in our DFT code (99 atoms): 610 s on 16 vCPUs (AMD EPYC)."]}